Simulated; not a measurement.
{"formula": "PdPt3B2", "space_group": "Pm", "property": "orbital make-up of the electronic states", "method": {"name": "r²SCAN, with Löwdin's projections of the states", "program": "our DFT code", "known_error": "In our tests on 61 crystals, our DFT code and VASP agreed within 0.05 eV on a centre and 1 point on a share nine times in ten, but another choice of orbitals often changes a share by 10 to 60% of itself, and typically moves a centre by 0.1 eV, or by 0.3 for an early metal's d and 0.7 for a metal's p."}, "notes": ["Our DFT code projects the states on free atoms' orbitals, made orthogonal by Löwdin's method, and our own script averages over energy, so counts and shares are approximate.", "A shell's centre is the mean energy of the middle 80% of its filled states, over all its element's atoms, and its marks are the means around their 10% and 90% points. Its count includes its share of the bonds, so a formally empty shell has one too.", "Energies are from the Fermi level, and states are counted down to −12 eV, or −17 for B 2p. A shell may have gaps between its marks, so its centre is a mean and needn't be a level. Weight in a distant band can pull a mark far out, and the centre too.", "Densities of states are of both spins, and are converged to about 5%, except beside narrow peaks and in dips. Those at the Fermi level are averaged over about 0.1 eV, so beside a steep edge they take in its tail.", "The rest of the states lies in shells that aren't named, such as most elements' outer s, or in no orbital, as between the atoms. Most metals' empty p shells aren't projected on, so their neighbours' counts and shares take in part of that weight.", "These states are calculated without spin–orbit coupling, which would split Pt 5d."], "values": {"filled_shells": {"Pd 4d": {"electrons_per_atom": 9.2, "centre_eV": -3.12, "lower_mark_eV": -5.8, "upper_mark_eV": -1.3}, "Pt 5d": {"electrons_per_atom": 8.9, "centre_eV": -3.61, "lower_mark_eV": -6.6, "upper_mark_eV": -1.3}, "B 2p": {"electrons_per_atom": 2.5, "centre_eV": -5.08, "lower_mark_eV": -7.2, "upper_mark_eV": -1.3}}, "states_at_the_fermi_level_per_eV_per_atom": 0.21, "mean_states_per_eV_per_atom_in_ranges_from_the_fermi_level": {"−1.5 to 0 eV": 0.67, "−0.3 to 0 eV": 0.26, "0 to 0.3 eV": 0.2, "0 to 1.5 eV": 0.19}, "shares_at_the_fermi_level_percent": {"Pt 5d": 39, "B 2p": 26, "Pd 4d": 12, "the rest": 23}, "states_at_the_fermi_level_per_eV_per_atom_of_its_element": {"Pd 4d": 0.15, "Pt 5d": 0.17, "B 2p": 0.17}}, "structure": {"cell": {"a": 4.36, "b": 3.249, "c": 5.515, "beta": 91.01}, "sites": [["Pd", "1a", 0, 0, 0], ["Pt", "1a", 0.4915, 0, 0.675], ["Pt", "1b", 0.4995, 0.5, 0.174], ["Pt", "1b", 0.9928, 0.5, 0.5009], ["B", "1a", 0.7412, 0, 0.3405], ["B", "1b", 0.2626, 0.5, 0.8346]], "relaxed_in": "r²SCAN", "starting_structure": "a calculated one from the Open Quantum Materials Database"}, "ground_state": {"method": "r²SCAN", "program": "our DFT code", "energy_above_hull_meV_per_atom": 0, "magnetic_order": "none"}, "notes_on_the_results": {"notes": ["Within 1.5 eV of the Fermi level the density of states, per eV and atom and averaged over about 0.1 eV, is highest (1.40) at the lower end of that range. Within 1.5 eV of the Fermi level it is lowest (0.11) at the upper end of that range."]}, "run_times": {"this_property": ["Our DFT code, r²SCAN single point with density of states (6 atoms, 616 k-points, 3,600-point k-mesh for the density of states): 36 s on 16 vCPUs (AMD EPYC)."]}}